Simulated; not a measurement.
{"formula": "Mn2AlCr3Se8", "space_group": "R-3m", "property": "electronic permittivity and Born charges", "method": {"name": "HSE06 perturbation theory, with the ions held, on the structure from r²SCAN, in its magnetic order", "program": "dft", "known_error": "In our tests of HSE06 on 15 magnetic insulators, beside four in which it gave no value or didn't finish, the electronic permittivity was typically 6% from the measured one, and no crystal's mean error was much over 10%, except in two compounds of Eu, whose values were 20 and 51% too high."}, "notes": ["The indices and the reflectance, at normal incidence, hold well below the gap and above the vibrations, and the polarisability is by Clausius and Mossotti's relation. A single permittivity is a mean over directions, and the single index and the reflectance follow from the mean electronic permittivity. The principal indices are listed lowest first, and the birefringence is their spread.", "Tensors have x along a and y in the plane of a and b, and a Born tensor is that of the atom at its site's listed position, with a row for each direction of the field. An element's sites are numbered in the structure's order.", "The structure's stability wasn't tested in HSE06.", "The remaining notes are on the crystal's structure and ground state.", "r²SCAN can choose the wrong magnetic order, or give one to a crystal that really has none."], "caution": "Some of these results are doubtful; see the notes after them.", "values": {"electronic_permittivity": 8.25, "refractive_index": 2.87, "principal_refractive_indices": [2.827, 2.894, 2.894], "birefringence": 0.067, "reflectance_below_the_gap": 0.234, "electronic_polarisability_Å3_per_formula_unit": 51.2, "electronic_permittivity_tensor": [[8.38, 0, 0], [0, 8.38, 0], [0, 0, 7.99]], "born_charges_e": [{"site": "Mn", "mean": 2.1, "tensor": [[2.0, 0, 0], [0, 2.0, 0], [0, 0, 2.32]]}, {"site": "Al", "mean": 3.09, "tensor": [[2.35, 0, 0], [0, 2.35, 0], [0, 0, 4.57]]}, {"site": "Cr", "mean": 1.93, "tensor": [[1.48, 0, 0], [0, 3.05, -0.47], [0, -0.35, 1.27]]}, {"site": "Se1", "mean": -1.54, "tensor": [[-1.48, 0, 0], [0, -1.48, 0], [0, 0, -1.67]]}, {"site": "Se2", "mean": -1.67, "tensor": [[-1.72, 0.03, 0.17], [0.03, -1.68, -0.1], [0.28, -0.16, -1.61]]}]}, "structure": {"cell": {"a": 7.558, "c": 18.407}, "sites": [["Mn", "6c", 0, 0, 0.3757], ["Al", "3a", 0, 0, 0], ["Cr", "9d", 0.5, 0, 0.5], ["Se", "6c", 0, 0, 0.2395], ["Se", "18h", 0.1523, 0.8477, 0.0868]], "relaxed_in": "r²SCAN", "starting_structure": "a calculated one, made by putting other elements into a structure from the Materials Project or the Crystallography Open Database and relaxing it with the learned potential PET-OMat"}, "ground_state": {"method": "r²SCAN", "program": "dft", "energy_above_hull_meV_per_atom": 7, "magnetic_order": "ferromagnetic"}, "notes_on_the_results": {"notes": ["Where the gap without exact exchange is narrow or closed, as it is here, HSE06's electronic permittivity can be far off.", "The remaining notes are on the crystal's structure and ground state.", "The gap depends on the magnetic order: on the k-points of the final runs in r²SCAN, an order with opposed spins at +2.7 meV per Mn or Cr atom has a gap about 0.4 eV wider than the given order's.", "Without a U, the gap in r²SCAN of a compound with moments on an open d shell can be several times too narrow."]}, "run_times": {"this_property": ["HSE06 single point (14 atoms, 3×3×3 k-mesh, spin-polarised): 30 s on 16 vCPUs (Intel Xeon).", "HSE06 DFPT permittivity and Born charges with their ground state (14 atoms, 3×3×3 k-mesh, further k-points of its own for the field's response, spin-polarised): 11 min on 32 vCPUs (AMD EPYC).", "Together these used 5.8 vCPU-hours."]}}